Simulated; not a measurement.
{"formula": "Pt5TlAs", "space_group": "P4/mmm", "property": "Seebeck coefficient against doping and temperature", "of": {"carriers": "electrons"}, "method": {"name": "Boltzmann equation at a constant relaxation time, on r²SCAN's bands with spin–orbit coupling", "program": "The DFT code and BoltzTraP2 26.3.1", "known_error": "In our tests on six undoped semimetals at 300 K, it had the wrong sign in four, and missed the measured coefficients by 9 to 177 μV/K. In later tests with the DFT code on ScAs and WSi₂, whose bands overlap by over 1 eV, it had the right signs, and missed their small coefficients by up to 7 μV/K. Our only test on a doped crystal whose bands overlap by over 0.1 eV in r²SCAN was Cu₃SbSe₄, which is really a semiconductor, and there it missed measured coefficients by up to 340 μV/K."}, "notes": ["Each mass is that of one parabolic band with as many electrons and the same conductivity or Seebeck coefficient. Those are of the electrons alone, and count the undoped crystal's own among them.", "The values without an axis are for grains of all orientations side by side.", "While one sign of carrier conducts, the coefficient depends on how the relaxation time changes with energy, and not on its length. The second set of values has scattering in proportion to the density of states, which in doped crystals missed measurements by more, nearly always falling short, and sometimes had the wrong sign. Among undoped semimetals it had the measured sign in CoSi, NbP, NbAs, TaAs and ScAs, but on r²SCAN's bands not in Fe₂VAl.", "Doping only moves the Fermi level in the static crystal's bands, which is crude at 10²¹ per cm³. Phonon drag and polarons are left out, and whether the crystal can be so doped or so heated isn't calculated."], "caution": "Some of these results are doubtful; see the notes after them.", "values": {"net_doping_per_cm3": [1e+18, 1e+19, 1e+20, 1e+21], "seebeck_coefficient_microvolt_per_K": {"300 K": [-2, -2, -3, -6], "600 K": [-4, -5, -6, -15], "900 K": [-8, -8, -9, -21]}, "seebeck_coefficient_with_scattering_by_density_of_states_microvolt_per_K": {"300 K": [0, 0, 1, 15], "600 K": [5, 5, 7, 17], "900 K": [6, 6, 7, 14]}, "seebeck_coefficient_by_axis_microvolt_per_K": {"a": {"300 K": [1, 1, 0, -6], "600 K": [2, 2, 0, -14], "900 K": [0, 0, -2, -19]}, "c": {"300 K": [-7, -7, -6, -7], "600 K": [-13, -13, -13, -16], "900 K": [-19, -19, -20, -24]}}, "conductivity_over_relaxation_time_1e18_per_ohm_m_s": {"300 K": [160, 160, 160, 170], "600 K": [160, 160, 160, 170], "900 K": [170, 170, 170, 180]}, "conductivity_over_relaxation_time_by_axis_1e18_per_ohm_m_s": {"a": {"300 K": [130, 130, 130, 140], "600 K": [140, 140, 140, 140], "900 K": [140, 140, 140, 150]}, "c": {"300 K": [210, 210, 210, 230], "600 K": [210, 210, 210, 230], "900 K": [210, 210, 220, 230]}}, "undoped_seebeck_coefficient_microvolt_per_K": {"300 K": -2, "600 K": -4, "900 K": -8}, "undoped_seebeck_coefficient_with_scattering_by_density_of_states_microvolt_per_K": {"300 K": 0, "600 K": 5, "900 K": 6}, "undoped_seebeck_coefficient_by_axis_microvolt_per_K": {"a": {"300 K": 1, "600 K": 2, "900 K": 0}, "c": {"300 K": -7, "600 K": -13, "900 K": -19}}, "undoped_conductivity_over_relaxation_time_1e18_per_ohm_m_s": {"300 K": 160, "600 K": 160, "900 K": 170}, "undoped_conductivity_over_relaxation_time_by_axis_1e18_per_ohm_m_s": {"a": {"300 K": 130, "600 K": 140, "900 K": 140}, "c": {"300 K": 210, "600 K": 210, "900 K": 210}}, "undoped_carriers_of_each_sign_per_cm3": {"300 K": 1.2e+21, "600 K": 1.3e+21, "900 K": 1.4e+21}, "fermi_level_above_the_conduction_band_bottom_eV": {"300 K": [0.51, 0.51, 0.52, 0.61], "600 K": [0.51, 0.51, 0.52, 0.61], "900 K": [0.5, 0.51, 0.51, 0.59]}, "conductivity_mass_in_electron_masses": {"300 K": [0.55, 0.55, 0.56, 0.64], "600 K": [0.57, 0.57, 0.58, 0.63], "900 K": [0.58, 0.58, 0.59, 0.63]}, "seebeck_mass_in_electron_masses": {"300 K": [0.88, 0.88, 0.91, 1.3], "600 K": [0.99, 1.0, 1.0, 1.5], "900 K": [1.1, 1.2, 1.2, 1.5]}, "highest_power_factor_over_relaxation_time_1e10_W_per_m_K2_s": {"300 K": 0.68, "600 K": 3.9, "900 K": 7.9}, "doping_at_that_power_factor_per_cm3": {"300 K": 1e+21, "600 K": 1e+21, "900 K": 1e+21}, "seebeck_coefficient_at_that_power_factor_microvolt_per_K": {"300 K": -6, "600 K": -15, "900 K": -21}, "overlap_of_these_bands_eV": 1.11}, "structure": {"cell": {"a": 4.035, "c": 7.202}, "sites": [["Pt", "1a", 0, 0, 0], ["Pt", "4i", 0, 0.5, 0.2912], ["Tl", "1c", 0.5, 0.5, 0], ["As", "1b", 0, 0, 0.5]], "relaxed_in": "r²SCAN", "starting_structure": "a calculated one from the Materials Project"}, "ground_state": {"method": "r²SCAN", "program": "dft", "energy_above_hull_meV_per_atom": 35, "magnetic_order": "none"}, "notes_on_the_results": {"notes": ["The undoped crystal's own electrons and holes change the coefficient by 10 μV/K or more up to 10²¹ per cm³ at 300 K, up to 10²¹ at 600 K and up to 10²¹ at 900 K, and the second set's often at heavier doping and lower temperature too. Those values hang on the overlap, and on giving electrons and holes the same relaxation time. r²SCAN can close a real gap. HSE06 gives these bands no gap.", "The bands have an overlap of 1.11 eV, against an overlap of 1.09 eV without spin–orbit coupling. A narrow gap or an overlap can change much with the method, and these results with it.", "Within 0.3 eV of their bottom, the conduction bands have minima at a point near k = (0.5, 0.42, 0) (one valley). Here k is in the reciprocal axes of the conventional cell. Valleys with a barrier of under 15 meV between them count as one.", "BoltzTraP2 interpolated the bands from 824 k-points that symmetry leaves distinct, and misses further points in and around the overlap by about 3 meV.", "If the real crystal has a gap, even HSE06 may leave it too narrow or closed, since the structure was relaxed without one, which can move the bonds that set it.", "The undoped values hang on the overlap, and the coefficient above all on the assumption that electrons and holes have the same relaxation time. At 600 and 900 K the two sets disagree even in its sign, so the bands alone don't settle it.", "The highest power factor is sought among the dopings of 10¹⁷ to 10²¹ per cm³ that give the coefficient the carriers' own sign, and leave the Fermi level within 0.5 eV of the overlap. At 300, 600 and 900 K it is still rising at one of those limits. At 300, 600 and 900 K its coefficient is under 100 μV/K in size, so the carriers' own conduction of heat would leave a poor thermoelectric."]}, "run_times": {"this_property": ["r²SCAN+SOC single point with band energies, 4 runs (7 atoms, 400 k-points): from 24 s (bands at 271 k-points) to 29 s (bands at 259 k-points) on 16 vCPUs, summing to 1.8 min.", "BoltzTraP2, band interpolation and Boltzmann transport (7 atoms, 12 bands, 824 irreducible k-points): 44 s on 4 vCPUs (AMD EPYC).", "BoltzTraP2, band interpolation and search for valleys (7 atoms, 12 bands, 824 irreducible k-points): 35 s on 4 vCPUs (AMD EPYC).", "Together these used 34 vCPU-minutes."]}}